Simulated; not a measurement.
{"formula": "HfTi2Mn9", "space_group": "C2/m", "property": "magnetic ground state among collinear orders", "method": {"name": "r²SCAN", "program": "dft", "known_error": "On metals of V to Ni other than oxides and halides in our tests, it told rightly whether a magnet has a net moment or is an antiferromagnet in 82 of 96, made strong magnets' net moments 14% too large on average, and gave moments to 13 of 22 that have no magnetic order. Its competing phases and elements may have used any of our builds. Put on one zero, their energies agreed within 0.13 meV per atom in nine of ten, but about one magnetic run in fifty ended in another state."}, "notes": ["The moments are spins alone, and a site's is that within a sphere whose radius is about 0.4 of its atom's shortest bond.", "A label such as Mn1 counts that element's sites, in the structure's order.", "The values with spin–orbit coupling rest on a further run, with no atom moved and the spins started along c. All the others leave it out.", "Plain r²SCAN's moments in the antiferromagnetic metals that we tested were about right where the measured ones are large, but 1 to 2 μB too high where those are about 2 μB or less. Plain r²SCAN also gives moments, small or large, to many metals that have no magnetic order.", "r²SCAN's large moments on Mn made several metals' volumes over 5% too large in our tests."], "caution": "Some of these results are doubtful; see the notes after them.", "structure": {"cell": {"a": 8.649, "b": 5.058, "c": 8.54, "beta": 110.79}, "sites": [["Hf", "2a", 0, 0, 0], ["Ti", "4i", 0.1277, 0, 0.4229], ["Mn", "2d", 0, 0.5, 0.5], ["Mn", "4i", 0.3341, 0, 0.0104], ["Mn", "4i", 0.4084, 0, 0.7348], ["Mn", "8j", 0.1737, 0.2469, 0.7426]], "relaxed_in": "r²SCAN", "starting_structure": "a calculated one from the Alexandria database"}, "values": {"magnetic_order": "antiferromagnetic", "kind_of_order_is_decided_in_this_method": true, "net_moment_μB_per_formula_unit": 0.0, "site_moments_μB": {"Ti": [0.53, -0.53], "Mn1": [2.63, -2.63], "Mn2": [3.17, -3.17], "Mn4": [2.83, -2.83], "Mn3": [3.01, -3.01]}, "with_spin_orbit": {"sizes_of_spin_moments_μB": {"Ti": 0.53, "Mn": {"from": 2.63, "to": 3.17}}}, "without_it_on_the_same_k_points": {"sizes_of_spin_moments_μB": {"Ti": 0.53, "Mn": {"from": 2.63, "to": 3.18}}}, "list_of_orders": [{"order": "the ground state's order (spins opposed in 5/6 of the Mn–Mn pairs at 2.43 Å, 2/3 at 2.58 Å, none at 2.59 Å and 2/3 of the Mn–Ti pairs at 2.83 Å)", "energy_meV_per_magnetic_atom": -261}, {"order": "spins opposed in 5/6 of the Mn–Mn pairs at 2.43 Å, 1/3 at 2.58 Å, none at 2.59 Å and 2/3 of the Mn–Ti pairs at 2.83 Å", "energy_meV_per_magnetic_atom": -232}, {"order": "spins opposed in half of the Mn–Mn pairs at 2.43 Å, all at 2.58 Å, none at 2.59 Å and all of the Mn–Ti pairs at 2.83 Å (0.9 μB on Ti)", "energy_meV_per_magnetic_atom": -223}, {"order": "Mn opposed to Ti (spins opposed in none of the Mn–Mn pairs at 2.43 Å, none at 2.58 Å, none at 2.59 Å and all of the Mn–Ti pairs at 2.83 Å) (1.3 μB on Ti)", "energy_meV_per_magnetic_atom": 0}]}, "ground_state": {"method": "r²SCAN", "program": "dft", "energy_above_hull_meV_per_atom": 83}, "notes_on_the_results": {"notes": ["By their coarse meshes of k-points, the list's energies can be several meV off.", "The crystal's relaxation began in space group R-3m with 12 atoms in the primitive cell, and didn't keep that symmetry.", "Spins are opposed in all of the Mn1–Mn3 pairs at 2.40 Å and in all of the Mn3–Mn4 pairs at 2.40 Å.", "This is the lowest state found from 70 collinear starts. The list's distances and energies, per Mn, are from rougher runs with fewer k-points, on one structure close to the final one. With the two compared states relaxed and with the full k-points, this state lies 196 meV per Mn below the state whose large Mn spins are parallel. The list leaves out further states, from −199 up.", "In the relaxed state with parallel spins, an ion's moment is under half of its size here, so that difference isn't a coupling of the spins."]}}